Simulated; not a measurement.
{"formula": "C2H10F10N2Np2", "space_group": "C2/c", "property": "refractive index and optical absorption", "method": {"name": "r²SCAN+rVV10 by independent particles, moved to HSE06's gap, without excitons, local fields, phonons or spin–orbit coupling", "program": "dft", "known_error": "We have no test on magnets, and in our tests on 54 other crystals with direct gaps over 1.2 eV, it missed the refractive index measured below the gap by 3% on average."}, "notes": ["Spin–orbit coupling, which is left out, splits a partly filled f shell, and may change the gap and this spectrum markedly.", "The onsets share the error of HSE06's gap. We have no test on such magnets, and in our tests on four magnetic dioxides of actinides HSE06 missed the measured gap by 0.3 eV on average.", "Coordinates of k are in the reciprocal axes of the conventional cell.", "The remaining notes are on the crystal's structure and ground state.", "A partly filled 5f shell has several states in r²SCAN, and a calculation can end in one that is up to 0.1 eV per atom above the lowest, with another gap and another ranking of the magnetic orders.", "The ground state's moments on neptunium are the spins alone, without the orbital moments that spin–orbit coupling brings. The real moments on neptunium, and their order, may be quite different, or they may vanish.", "r²SCAN puts the filled 5f levels of neptunium too high and the empty ones too low, so the real gap may be much wider than r²SCAN's, as it was by 1.5 to 2 eV in our tests of three dioxides.", "With spin–orbit coupling a gap in r²SCAN+rVV10 is usually too narrow, so it needn't be nearer the real one than the gap without.", "r²SCAN+rVV10 can choose the wrong magnetic order, or give one to a crystal that really has none."], "caution": "Some of these results are doubtful; see the notes after them.", "values": {"refractive_index_at_long_wavelengths": 1.59, "electronic_permittivity": 2.53, "refractive_index_at_589_nm": 1.61, "refractive_index_at_589_nm_by_polarisation": {"along b": 1.6, "nearly perpendicular to the bc plane": 1.6, "at 3° from c": 1.61}, "birefringence_at_long_wavelengths": 0.009, "birefringence_at_589_nm": 0.012, "abbe_number": 57, "onset_of_direct_absorption_at_1_per_μm_eV": 3.91, "onset_above_band_gap_eV": 0.09, "onset_of_direct_absorption_at_10_per_μm_eV": 6.67, "direct_absorption_at_589_nm_per_μm": 0, "efficiency_of_an_ideal_solar_cell_0.5_μm_thick_by_direct_absorption_percent": 0.1}, "structure": {"cell": {"a": 15.838, "b": 6.964, "c": 8.74, "beta": 89.89}, "sites": [["N", "8f", 0.0444, 0.2482, 0.4868], ["H", "8f", -0.0011, 0.31, 0.4167], ["H", "8f", 0.0438, 0.1119, 0.8725], ["H", "8f", 0.0617, 0.0158, 0.634], ["H", "8f", 0.0614, 0.3489, 0.5672], ["H", "8f", 0.0972, 0.2177, 0.4223], ["Np", "8f", 0.2197, 0.4157, 0.1674], ["C", "8f", 0.0118, 0.0721, 0.561], ["F", "8f", 0.08, 0.4259, 0.1691], ["F", "8f", 0.1689, 0.1168, 0.2893], ["F", "8f", 0.1757, 0.1787, 0.9977], ["F", "8f", 0.18, 0.2717, 0.7047], ["F", "8f", 0.1976, 0.4515, 0.4279]], "relaxed_in": "r²SCAN+rVV10", "starting_structure": "a measured one from the Crystallography Open Database"}, "ground_state": {"method": "r²SCAN+rVV10", "program": "dft", "energy_above_hull_meV_per_atom": 31, "magnetic_order": "ferromagnetic", "kind_of_order_is_decided_in_this_method": false}, "notes_on_the_results": {"notes": ["Every transition is moved up by 2.37 eV, which makes the least direct gap 3.82 eV, as in HSE06. That is also its band gap.", "The transition across r²SCAN+rVV10's least direct gap, at the zone-boundary point k = (1, 0, 0), is forbidden or nearly so: its Kane energy 2|p|²/m is under 0.01 eV. No transition at that point up to 3.0 eV higher has a mean Kane energy of 1 eV.", "Some polarisation reaches 1 per μm at 3.89 eV, and at 4.14 eV all of them do, a spread of 0.25 eV. The first polarisation lies along b and the last along a, 90° apart. In between, the strongest absorption falls back to 1.7 per μm, at 3.96 eV.", "Up to 11 eV, the mean ε₂, smoothed by 0.1 eV, has peaks of 0.35 at 4.3 eV, 1.2 at 7.9 eV and 1.1 at 9.4 eV.", "The shift exceeds the gap that it corrects, so the strength of the absorption near the edge is uncertain. Where that absorption is strong, the index is uncertain too, even at long wavelengths. In a magnet one shift for all transitions is crude, and those within an ion's own shell, which colour many such crystals, are missing. Local fields would lower the index and the absorption most for light polarised perpendicular to its layers. In our tests on four layered semiconductors, that index less the one within the layers was 0.2 to 0.6 too high, so a large birefringence may be half the real one, and a small one many times too small or of the wrong sign. With Np, spin–orbit coupling could lower the edge by anything from almost nothing to about 1.2 eV, and no value from this spectrum is corrected for that. If p, d or f levels of Np form a band edge, spin–orbit coupling mixes them, which can brighten a weak or forbidden transition, though not one that parity forbids, and can shrink the spread between polarisations. r²SCAN+rVV10 misplaces the f levels of Np, so the transitions from or to them are unreliable.", "The remaining notes are on the crystal's structure and ground state.", "The magnetic order is undecided, since the lowest states are too close to rank with confidence."]}, "run_times": {"this_property": ["HSE06 single point with band energies, 2 runs (52 atoms, 18 k-points, bands at 4 k-points, spin-polarised): 23 min each on 16 vCPUs (AMD EPYC).", "PBEsol+U single point, 2 runs (52 atoms, 9 k-points, spin-polarised): 43 to 66 s each on 4 vCPUs (AMD EPYC).", "PBEsol+U search for the lowest filling of the orbitals (52 atoms, 9 k-points, spin-polarised, light settings): 3.5 min on 4 vCPUs (AMD EPYC).", "r²SCAN+rVV10 single point with independent-particle optics, 2 runs (52 atoms, 100 k-points, spin-polarised): 2.9 min (1 k-point for the optics, 110 empty bands) and 22 min (169 empty bands, k·p interpolation between the k-points) on 16 vCPUs (AMD EPYC).", "Together these used 19 vCPU-hours."]}}